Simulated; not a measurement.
{"what": "The least recoil energy that knocks MgF₄ off a surface, as in sputtering and in the ion step of plasma atomic layer etching", "surface": "bare MgO(100), then modified (O replaced by 2 F: 4 in the cell, or 2.8 per nm²)", "kick": "It's given to the group MgF₄, led by its Mg, with ligands that it shared with its neighbours, along the outward normal. All its atoms get the same velocity, whereas a real collision usually hits one. Of a recoil of the Mg alone, only 24% would be the motion of the group as a whole, so its threshold could be quite different.", "series": "Other records change the material, its ending, the modifier, its coverage, the kicked atoms or the angle.", "method": "Born–Oppenheimer molecular dynamics in plane-wave PAW DFT, with r²SCAN in VASP, a cutoff of 400 eV and no dipole correction. It has Γ alone, Gaussian smearing of 0.08 eV, whose free energy it follows, and the PAW files F, Mg and O.", "search": "The kicked atoms are given one common velocity, and the rest start still, at 0 K. Velocity Verlet moves them on VASP's forces, with no thermostat and a time step that keeps each move under about 0.1 Å. As bonds stretch, the electrons are solved again from spin-polarised starts, and a lower state is taken. A trial near the threshold then goes back to about where that state became the lower. The energy that it still gains is added to the outward motion of the kicked atoms and their ligands. A trial ends once the leading atom has turned back, or has come clear, with whatever it carries, by 2.5 Å more than the covalent radii's sum and at least 4 Å, or by 0.8 Å less once it's over the whole slab and pulled by under 0.2 eV/Å. One that does neither in 1.6 ps or 700 steps, or that nears the slab's next image, counts as not leaving. One that is clear counts as leaving if it has energy to spare. That is its kinetic energy along the normal, less the binding that remains and the numerical drift of the total energy, of which a hot molecule, or one with atoms that weren't kicked, is charged only its rise's share. The binding comes from the slab and the fragment calculated apart, each neutral and as it stands. Kicks are tried until one that takes it off and one that doesn't lie within 6%. That assumes that a stronger kick never does less, which can fail where the atom runs into others or can take them with it. Where that seemed likely, a weaker kick was tried too.", "limits": "This is one site and one direction, and counts only the first flight. What leaves is taken to be neutral, and the electrons stay in their lowest state that was found. Their total spin is free to change, which a real flight may be too quick for, and would then cost more. There are no vibrations, which would spread the threshold, and no spin–orbit coupling, which would lower it for a heavy open-shell atom. It isn't the ion energy at which sputtering begins, since an ion passes on only part of its energy, and that has to be turned outwards.", "check_against_measurements": "Three thresholds in r²SCAN were checked against electron-beam damage. A threshold's largest part is the energy to free an atom, which was checked by 24 elements' cohesive energies, without zero-point or spin–orbit terms. In r²SCAN those are a mean of 0.36 eV (6%) off, and the differences between elements 0.51 eV (25%), of which 94% have the right sign. The three thresholds meet the marks that were set beforehand, and those differences miss theirs, of 20%. Neither check has a surface of this sort, so it's unchecked.", "slab": "Mg₄₈F₈O₄₄, over 141 Å². The slab was cut from the bulk crystal, with 3 planes, of which the lowest is held. Its back is bare and relaxed. The modified layer is the lowest, in r²SCAN+rVV10 in our DFT code, of those that learned potentials proposed after 13,207 trial structures. A plasma leaves a layer that is less ordered, and often thicker. Its lattice is r²SCAN+rVV10's, from our DFT code. Its free atoms were relaxed in r²SCAN in VASP, to a largest force of 0.03 eV/Å.", "threshold_in_r²SCAN": {"eV": 17.0, "between_eV": [16.83, 17.76], "found": "where the spare energy vanishes, by interpolation", "the_Mg_leaves_just_above_it_as": "MgF₄", "ratio_to_the_frozen_removal_energy": 1.03}, "doubts": ["Some of these results are doubtful; see the notes after them."], "the_kicked_atoms": {"about": "In r²SCAN, before the kick. Bonds are judged by distance, up to 1.25 times the covalent radii's sum, but none is counted between a compound's cations, and only one for an H on a non-metal. Bader's charges scatter by about 0.1 e between like atoms.", "kicked_mass_Da": 100.3, "depth_of_the_Mg_under_the_highest_atom_Å": 0.0, "bonds_to_the_rest_Å": {"F–Mg": [1.94, 1.94, 1.94, 1.94]}, "bonds_within_the_group_Å": {"Mg–F": [1.95, 1.95, 1.96, 1.96]}, "Bader_charges_e": {"the_kicked_Mg": 1.74, "the_whole_group": -1.74, "mean_of_the_atoms_that_hold_it": {"Mg": 1.7}}, "the_slab's_gap_on_these_k_points_eV": 4.37}, "frozen_removal_energy": {"about": "The energy to take the kicked atoms far away with every atom frozen, theirs and the slab's, as single points on the r²SCAN structure. The slab and the free atoms are each neutral, and each the lowest that a few starting spins led to. The other methods start from r²SCAN's electronic states, and only rVV10 has long-range dispersion. Nothing relaxes, so it's more than a desorption energy.", "eV": {"r²SCAN": 16.51, "r²SCAN+rVV10": 16.67, "PBEsol": 15.31, "RPBE": 14.22, "HSE06": 16.59}, "the_methods": "agree that it costs energy", "spread_eV": 2.46, "spread_%_of_r²SCAN's": 14.9, "moments_in_r²SCAN_μB": {"free MgF₄": 0, "the slab that is left": 0.0}}, "trials_in_r²SCAN": [{"kick_eV": 16.83, "outcome": "MgF₄ comes clear, but would fall back", "after_fs": 66, "steps_calculated": 37, "highest_rise_of_the_group's_centre_Å": 2.91, "kinetic_energy_along_the_normal_eV": 6.22, "binding_that_remains_eV": 6.33, "spare_eV": -0.14, "drift_of_the_total_energy_%_of_the_kick": 0.2}, {"kick_eV": 17.76, "outcome": "MgF₄ leaves", "after_fs": 63, "steps_calculated": 37, "highest_rise_of_the_group's_centre_Å": 2.92, "kinetic_energy_along_the_normal_eV": 7.09, "binding_that_remains_eV": 6.3, "spare_eV": 0.81, "drift_of_the_total_energy_%_of_the_kick": -0.1}, {"kick_eV": 23.41, "outcome": "MgF₄ leaves", "after_fs": 50, "steps_calculated": 36, "highest_rise_of_the_group's_centre_Å": 2.89, "kinetic_energy_along_the_normal_eV": 12.91, "binding_that_remains_eV": 6.43, "spare_eV": 6.42, "drift_of_the_total_energy_%_of_the_kick": 0.2}], "the_slowest_flight_that_left": {"about": "In r²SCAN, after the kick of 17.76 eV. The rise, the kinetic energy and the pull are along the normal, for the centre of mass of the kicked atoms with any ligands that hung on them, less any that have broken away. Their moment is that within the PAW spheres, which hold only part of it.", "columns": ["fs", "rise_Å", "kinetic_energy_eV", "the_cell's_potential_energy_eV", "pull_back_eV_per_Å", "moment_μB"], "rows": [[8.98, 0.51, 15.86, 1.89, 5.34, 0.0], [19.59, 1.07, 12.92, 4.54, 4.93, 0.0], [28.74, 1.51, 10.98, 6.27, 4.04, 0.0], [40.22, 2.01, 9.21, 8.03, 3.14, 0.0], [54.34, 2.58, 7.72, 9.58, 2.28, 0.0]], "hardest_pull_eV_per_Å": 5.5, "at_a_rise_of_Å": 0.6, "as_MgF₄_comes_clear": {"angle_from_the_normal_deg": 0, "kinetic_energy_of_its_sideways_motion_eV": 0.0, "kinetic_energy_of_its_rotation_and_vibration_eV": 0.16, "kinetic_energy_of_the_slab_eV": 0.39, "largest_move_of_an_atom_of_the_slab_Å": 0.4}}, "tests_of_the_method": {"The frozen removal energy in r²SCAN on a shifted 2×2 mesh": {"eV": 16.76, "difference_eV": 0.25, "difference_%": 1.5}}, "structure": {"about": "In Å, with atoms counted from 0.", "cell": [[11.866, 0.0, 0.0], [0.0, 11.866, 0.0], [0.0, 0.0, 20.1]], "symbols": ["Mg", "Mg", "Mg", "Mg", "Mg", "Mg", "Mg", "Mg", "Mg", "Mg", "Mg", "Mg", "Mg", "Mg", "Mg", "Mg", "O", "O", "O", "O", "O", "O", "O", "O", "O", "O", "O", "O", "O", "O", "O", "O", "Mg", "Mg", "Mg", "Mg", "Mg", "Mg", "Mg", "Mg", "Mg", "Mg", "Mg", "Mg", "Mg", "Mg", "Mg", "Mg", "O", "O", "O", "O", "O", "O", "O", "O", "O", "O", "O", "O", "O", "O", "O", "O", "Mg", "Mg", "Mg", "Mg", "Mg", "Mg", "Mg", "Mg", "Mg", "Mg", "Mg", "Mg", "Mg", "Mg", "Mg", "Mg", "O", "O", "O", "O", "O", "O", "O", "O", "O", "O", "F", "O", "O", "F", "F", "F", "F", "F", "F", "F"], "positions": [[11.847, 11.859, 2.04], [11.847, 2.96, 2.04], [11.847, 5.926, 2.04], [11.847, 8.892, 2.04], [2.948, 11.859, 2.04], [2.948, 2.96, 2.04], [2.948, 5.926, 2.04], [2.948, 8.892, 2.04], [5.915, 11.859, 2.04], [5.915, 2.96, 2.04], [5.915, 5.926, 2.04], [5.915, 8.892, 2.04], [8.881, 11.859, 2.04], [8.881, 2.96, 2.04], [8.881, 5.926, 2.04], [8.881, 8.892, 2.04], [1.464, 1.476, 2.0], [1.464, 4.442, 2.0], [1.464, 7.408, 2.0], [1.464, 10.375, 2.0], [4.431, 1.476, 2.0], [4.431, 4.442, 2.0], [4.431, 7.408, 2.0], [4.431, 10.375, 2.0], [7.397, 1.476, 2.0], [7.397, 4.442, 2.0], [7.397, 7.408, 2.0], [7.397, 10.375, 2.0], [10.364, 1.476, 2.0], [10.364, 4.442, 2.0], [10.364, 7.408, 2.0], [10.364, 10.375, 2.0], [1.473, 1.462, 4.134], [1.473, 4.457, 4.134], [1.496, 7.44, 4.082], [1.495, 10.344, 4.082], [4.422, 1.461, 4.134], [4.423, 4.457, 4.134], [4.399, 7.44, 4.082], [4.399, 10.343, 4.082], [7.402, 1.481, 4.101], [7.402, 4.438, 4.101], [7.383, 7.417, 4.134], [7.382, 10.366, 4.134], [10.359, 1.481, 4.101], [10.359, 4.438, 4.101], [10.378, 7.417, 4.134], [10.378, 10.367, 4.134], [11.839, 11.867, 4.118], [11.85, 2.959, 4.126], [11.839, 5.917, 4.118], [11.864, 8.892, 4.168], [2.948, 11.842, 4.168], [2.948, 2.959, 4.139], [2.948, 5.942, 4.168], [2.947, 8.892, 4.055], [5.923, 11.866, 4.118], [5.912, 2.959, 4.126], [5.923, 5.918, 4.118], [5.897, 8.892, 4.168], [8.881, 11.856, 4.126], [8.881, 2.959, 4.108], [8.881, 5.928, 4.126], [8.881, 8.892, 4.139], [11.766, 11.939, 6.181], [11.845, 2.959, 6.202], [11.766, 5.844, 6.181], [11.802, 8.892, 6.415], [2.948, 11.902, 6.416], [2.948, 2.959, 6.212], [2.947, 5.881, 6.416], [2.947, 8.892, 8.068], [5.995, 11.939, 6.181], [5.917, 2.959, 6.202], [5.995, 5.844, 6.181], [5.958, 8.892, 6.415], [8.881, 11.861, 6.202], [8.881, 2.959, 6.188], [8.881, 5.923, 6.202], [8.881, 8.892, 6.212], [1.446, 1.471, 6.264], [1.446, 4.448, 6.264], [4.449, 1.471, 6.264], [4.449, 4.448, 6.264], [7.416, 1.494, 6.234], [7.416, 4.424, 6.234], [7.392, 10.393, 6.264], [10.345, 1.494, 6.234], [10.345, 4.424, 6.234], [10.369, 10.393, 6.264], [1.318, 10.521, 6.061], [7.392, 7.391, 6.264], [10.369, 7.391, 6.264], [13.183, 7.262, 6.061], [4.903, 8.892, 8.044], [4.576, 10.521, 6.061], [4.576, 7.262, 6.061], [2.949, 6.938, 8.044], [2.948, 10.847, 8.044], [0.994, 8.892, 8.044]], "held_atoms": [0, 1, 2, 3, 4, 5, 6, 7, 8, 9, 10, 11, 12, 13, 14, 15, 16, 17, 18, 19, 20, 21, 22, 23, 24, 25, 26, 27, 28, 29, 30, 31], "kicked_atoms": [71, 94, 97, 98, 99], "direction_of_the_kick": [0, 0, 1], "moves_of_over_0.2_Å_by_the_end_of_the_trial_at_17.76_eV": {"Mg 71": [0.0, 0.0, 3.23], "F 90": [0.06, -0.07, 0.39], "F 93": [0.06, 0.06, 0.39], "F 94": [-0.1, 0.0, 2.82], "F 95": [-0.07, -0.07, 0.39], "F 96": [-0.07, 0.06, 0.39], "F 97": [0.01, 0.1, 2.83], "F 98": [0.01, -0.1, 2.82], "F 99": [0.1, 0.0, 2.83]}}, "notes_on_the_results": {"doubts": ["At 16.83 eV much binding remained where the trajectory stopped, 6.33 eV (38% of the kick). That usually means that the fragment still shares charge with the slab, which r²SCAN exaggerates. Any further loss to the slab is neglected.", "At 17.76 eV much binding remained where the trajectory stopped, 6.30 eV (35% of the kick). That usually means that the fragment still shares charge with the slab, which r²SCAN exaggerates. Any further loss to the slab is neglected."]}, "run_times": ["r²SCAN relaxation in VASP (100 atoms): 491 s on 16 vCPUs (AMD EPYC).", "single point in VASP (r²SCAN), 7 runs (95 to 100 atoms): 115 to 517 s each on 16 vCPUs (AMD EPYC, Intel Xeon).", "single points of a free atom or molecule in VASP, in several spin states (r²SCAN), 4 runs (5 atoms): 160 to 217 s each on 16 vCPUs (AMD EPYC, Intel Xeon).", "a leg of a r²SCAN trajectory in VASP, 3 runs (100 atoms): 3,941 to 4,300 s each on 16 vCPUs (AMD EPYC).", "single points in VASP (r²SCAN, r²SCAN+rVV10, PBEsol, RPBE), 2 runs (95 to 100 atoms): 127 to 218 s each on 16 vCPUs (AMD EPYC).", "single points of a free atom or molecule in VASP, in several spin states (r²SCAN, r²SCAN+rVV10, PBEsol, RPBE) (5 atoms): 342 s on 16 vCPUs (AMD EPYC).", "r²SCAN single point in VASP, with Bader's charges by critic2 (100 atoms): 137 s on 16 vCPUs (AMD EPYC).", "single points in VASP (r²SCAN, HSE06), 2 runs (95 to 100 atoms): 302 to 379 s each on 16 vCPUs (AMD EPYC).", "single points of a free atom or molecule in VASP, in several spin states (r²SCAN, HSE06) (5 atoms): 372 s on 16 vCPUs (AMD EPYC)."]}